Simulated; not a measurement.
{"formula": "PtGe", "space_group": "P6_3/mmc", "property": "optical response and colour of a metal", "method": {"name": "r²SCAN", "program": "dft", "known_error": "In our tests on 21 metals, its reflectance near 633 nm missed the measured one by 4 percentage points in the median, but by 19 to 28 in copper, TiN and AuAl₂, and in an earlier test by 38 in VN."}, "notes": ["The spectrum is that of independent particles, without local fields or spin–orbit coupling. The free electrons' damping isn't calculated, but taken as 0.1 eV. The transitions between bands are smeared by 0.1 eV, and their lifetimes, which would smooth peaks and dips, are left out.", "A reflectance is a flat surface's at normal incidence, and the colour is that of its mirror reflection in daylight. They and ε are means over polarisations. The film is free-standing and has that mean ε, and the sunlight is AM1.5G. The sphere is far smaller than the wavelength, and a value for a range is a mean over photon energy. The dip is the lowest clear local minimum from 390 to 750 nm, and its place is only rough.", "The lowest plasmon is taken as the first energy at which ε₁ rises through zero with an ε₂ under 2, or under 5 if that zero is sharp. The strongest peak of energy loss can lie far higher. Over 8 eV ε₁ often grazes zero, so the plasmon can be many eV wide, and another zero could have counted. Its energy hasn't been tested against measurement."], "values": {"unscreened_plasma_energy_of_free_electrons_eV": 7.52, "least_unscreened_plasma_energy_over_polarisations_eV": 6.56, "polarisation_of_plasmon_and_onset": "across c", "lowest_plasmon_eV": 17.76, "interband_onset_eV": null, "reflectance_percent": {"450 nm": 61, "550 nm": 58, "633 nm": 58, "650 nm": 58}, "permittivity_at_633_nm": {"ε1": -9.9, "ε2": 16}, "dip_in_reflectance": {"wavelength_nm": 590, "reflectance_percent": 57}, "interband_ε2": {"0.5 eV": 15, "0.75 eV": 17, "1 eV": 15, "1.25 eV": 15, "1.5 eV": 19, "2 eV": 15, "3 eV": 8.5, "5 eV": 9.3}, "plasmonic_quality_−ε1/ε2_at_633_nm": 0.6, "colour_CIELAB": {"L*": 81, "a*": 0, "b*": -2, "C*": 2}, "sunlight_absorbed_by_an_opaque_piece_percent": 33, "daylight_through_a_10_nm_film_percent": 28, "width_of_hyperbolic_range_eV": 0.0, "absorption_of_a_small_sphere_in_water_um2_per_um3": {"400 to 700 nm": 17, "700 to 1350 nm": 7.0}, "mean_interband_ε2_from_800_to_2500_nm": 16}, "structure": {"cell": {"a": 3.835, "c": 5.379}, "sites": [["Pt", "2a", 0, 0, 0], ["Ge", "2c", "1/3", "2/3", 0.25]], "relaxed_in": "r²SCAN", "starting_structure": "a calculated one from the Alexandria database"}, "ground_state": {"method": "r²SCAN", "program": "dft", "energy_above_hull_meV_per_atom": 33, "magnetic_order": "none"}, "notes_on_the_results": {"notes": ["The free electrons' plasma energy is 7.52 eV (8.0 across c and 6.6 along c). The plasmon is given for light polarised across c, where the crystal conducts best. That polarisation's ε₁ first rises through zero at 3.71 eV, but with an ε₂ of 7.7 that is too damped to count as a plasmon. The lowest zero that is sharp, or has little loss, is the plasmon at 17.76 eV.", "Up to 8 eV, the mean ε₂ of the transitions between bands has local peaks of 23 at 1.7 eV and 11 at 5.7 eV. For light polarised across c, the ε₂ of the transitions between bands is already over 1 at 0.3 eV, the lowest energy that is looked at, so no onset is given. A clear window, in which it stays under 1 just above the plasmon, is looked for only where the plasmon lies under 5 eV.", "At 633 nm, by axis, ε is −17 + 21i across c and 4.0 + 6.6i along c. Depending on the polarisation, it reflects 72% across c and 29% along c, a contrast of 44 points by the unrounded values.", "Between 0.5 and 5 eV, a small sphere of it in water absorbs with its most prominent peak at 3.24 eV, where its cross-section for each volume is 45 μm² per μm³ and ε is −2.9 + 6.7i for the polarisation that absorbs most. The sphere's plasmon needs ε₁ near −3.5 and a small ε₂.", "From 1.73 eV to 3.71 eV, ε₁ is negative for one polarisation and positive for another, and that is the widest of several such stretches. But to count as hyperbolic it has to be larger in size than ε₂ in both, and no such range is 0.05 eV wide. Within that stretch it comes nearest at 2.33 eV, where ε is −13 + 16i across c and 8.6 + 11i along c.", "The remaining notes are on the crystal's structure and ground state.", "The crystal lies 33 meV per atom above another structure of this formula, a measured one (COD 2107071) in space group Pnma."]}, "run_times": {"this_property": ["r²SCAN single point with independent-particle optics (4 atoms, 968 k-points, 31 empty bands): 4.9 min on 4 vCPUs (AMD EPYC)."]}}